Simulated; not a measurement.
{"formula": "YSeS", "space_group": "Immm", "property": "effective masses", "method": {"name": "r²SCAN without spin–orbit coupling or phonons, as the bare bands' conductivity masses, averaged over each edge's carriers at 300 K", "program": "The DFT code and BoltzTraP2 26.3.1"}, "notes": ["A carrier's mass is the harmonic mean over directions.", "The distance to the next band is the least at one k-point, among the states within 0.1 eV of the edge.", "Coordinates of k are in the reciprocal axes of the conventional cell."], "caution": "Some of these results are doubtful; see the notes after them.", "structure": {"cell": {"a": 4.036, "b": 5.431, "c": 13.13}, "sites": [["Y", "4i", 0, 0, 0.3449], ["Se", "4g", 0, 0.2801, 0], ["S", "4j", 0.5, 0, 0.2116]], "relaxed_in": "r²SCAN", "starting_structure": "a calculated one from the Alexandria database"}, "values": {"electron_mass_mₑ": 0.28, "electron_masses_by_direction_mₑ": {"along b": 0.095, "along a": 7.8, "along c": 21}, "electron_density_of_states_mass_mₑ": 2.3, "effective_density_of_conduction_states_at_300_K_per_cm3": 8.6e+19, "conduction_bottom_at": "near k = (0, 0.5, 0)", "distance_to_the_next_conduction_band_eV": 1.32, "hole_mass_mₑ": 1.3, "hole_masses_by_direction_mₑ": {"along a": 0.69, "along b": 1.2, "along c": 17}, "hole_density_of_states_mass_mₑ": 2.3, "effective_density_of_valence_states_at_300_K_per_cm3": 8.7e+19, "valence_top_at": "zone-boundary point k = (0, 0, 1)", "distance_to_the_next_valence_band_eV": 0.05}, "ground_state": {"method": "r²SCAN", "program": "dft", "energy_above_hull_meV_per_atom": 16, "magnetic_order": "none"}, "notes_on_the_results": {"notes": ["The gap of these bands, 0.71 eV, is well under HSE06's with spin–orbit coupling, 1.22, so a light band's mass is probably too light.", "The remaining notes are on the crystal's structure and ground state.", "An estimate puts this formula's other structure higher. It rests on a stored DFT result in the DFT code's r²SCAN+rVV10, shifted by a fit to the scale of the DFT code's r²SCAN. Only the shift depends on a structure that a learned potential relaxed.", "At its size, the gap in r²SCAN is typically 20 to 40% too narrow, by our tests, and can be under half the real one."], "on_the_method": {"known_error": "These bands' gap is far from HSE06's, which our tests don't cover, and a light band's mass can then be off by a factor of two or more."}}, "run_times": {"this_property": ["r²SCAN single point with band energies (6 atoms, 200 k-points, bands at 77 k-points): 11 s on 4 vCPUs (AMD EPYC).", "r²SCAN single point with band energies, 4 runs (6 atoms, 200 k-points): from 6 s to 10 s (both of those: bands at 320 k-points) on 16 vCPUs (AMD EPYC), summing to 34 s.", "BoltzTraP2, band interpolation and Boltzmann transport (6 atoms, 3 bands, 592 irreducible k-points): 6 s on 4 vCPUs (AMD EPYC).", "Together these used 10 vCPU-minutes."]}}